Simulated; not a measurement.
{"formula": "Cs2KCmI6", "space_group": "Fm-3m", "property": "band gap", "method": {"name": "HSE06, without phonons or spin–orbit coupling, but for the values that name the coupling", "program": "dft", "known_error": "We have no test on such magnets, and in our tests on four magnetic dioxides of actinides HSE06 missed the measured gap by 0.3 eV on average."}, "notes": ["That is with the moments along c, and is only an estimate, since a magnet's band edges may be other states in the two methods.", "The remaining notes are on the crystal's structure and ground state.", "Nearly all the compounds of Cm from which the hull is built are copies of like elements' compounds, so a missing competing phase is likelier than usual.", "r²SCAN+rVV10 can choose the wrong magnetic order, or give one to a crystal that really has none."], "caution": "The crystal's structure or ground state is in some doubt; see the notes after the results.", "structure": {"cell": {"a": 12.618}, "sites": [["Cs", "8c", 0.25, 0.25, 0.25], ["K", "4a", 0, 0, 0], ["Cm", "4b", 0.5, 0.5, 0.5], ["I", "24e", 0.2588, 0, 0]], "relaxed_in": "r²SCAN+rVV10", "starting_structure": "a guess, made by putting other elements into another crystal's structure, with its cell estimated from like compounds, by learned potentials and a fit to DFT's volumes"}, "values": {"band_gap_eV": 4.31, "gap_type": "direct", "valence_top_at": "Γ", "conduction_bottom_at": "Γ", "least_direct_gap_eV": 4.31, "band_gap_with_spin_orbit_eV": 3.86}, "ground_state": {"method": "r²SCAN+rVV10", "program": "dft", "energy_above_hull_meV_per_atom": 54, "band_gap_eV": 3.05, "band_gap_with_spin_orbit_eV": 2.61, "magnetic_order": "ferromagnetic", "kind_of_order_is_decided_in_this_method": false}, "notes_on_the_results": {"notes": ["Both edges belong to the majority spin.", "The gap with spin–orbit coupling is HSE06's, less the 0.45 eV that the coupling takes from the gap in r²SCAN+rVV10 on this structure.", "The remaining notes are on the crystal's structure and ground state.", "The magnetic order is undecided, since the lowest states are too close to rank with confidence. The spins lie 8.9 Å or more apart and hardly couple, so they would be paramagnetic at all but the lowest temperatures."]}, "run_times": {"this_property": ["HSE06 single point with band energies (10 atoms, 16 k-points, bands at 2 k-points, spin-polarised): 2.7 min on 16 vCPUs (Intel Xeon)."]}}